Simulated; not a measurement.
{"formula": "ScSnMoO6", "space_group": "P4_2nm", "property": "altermagnetism and spin splitting", "method": {"name": "r²SCAN+U (U = 2.7 eV on Mo)", "program": "dft", "known_error": "Its classing of a given order agreed with a second analysis for all 137 antiferromagnets in our tests, and r²SCAN overstated the largest splitting by 40% in the one metal that we set against photoemission (Yang et al., arXiv:2405.12575)."}, "notes": ["These values belong to the calculated collinear order, which may well not be the real one, and another order would have others.", "A mean splitting is over a k-mesh with points where symmetry allows no splitting, which in our tests made it typically 5% too low, and can hide most of a small one.", "The remaining notes are on the crystal's structure and ground state.", "The gap in r²SCAN+U may be too narrow, but a U on Mo or W can also open a gap in a crystal that is really a metal.", "r²SCAN+U can choose the wrong magnetic order, or give one to a crystal that really has none.", "A U can give moments to a compound with one d electron that really has none, as it does the metal SrVO₃, and VO₂, whose ions really pair."], "values": {"is_altermagnet": true, "largest_spin_moment_within_a_sphere_μB": 0.55, "wave_type": "d", "mean_splitting_in_the_top_1_eV_of_filled_states_eV": 0.015, "mean_splitting_in_the_bottom_1_eV_of_empty_states_eV": 0.056, "largest_splitting_in_those_filled_states_eV": 0.074, "is_clearly_below_other_sorts_of_order": false, "best_other_order_less_best_altermagnet_meV_per_magnetic_atom": 0.2}, "structure": {"cell": {"a": 4.71, "c": 9.556}, "sites": [["Sc", "2a", 0, 0, 0], ["Sn", "2a", 0, 0, 0.3368], ["Mo", "2a", 0, 0, 0.6691], ["O", "4c", 0.1894, 0.1894, 0.5093], ["O", "4c", 0.1943, 0.1943, 0.8312], ["O", "4c", 0.2106, 0.2106, 0.1744]], "relaxed_in": "r²SCAN+U (U = 2.7 eV on Mo)", "starting_structure": "a calculated one from the Alexandria database"}, "ground_state": {"method": "r²SCAN+U", "program": "dft", "energy_above_hull_meV_per_atom": 28, "magnetic_order": "antiferromagnetic"}, "notes_on_the_results": {"notes": ["In the calculated order, spins are parallel out to 4.71 Å, and opposed in all of the Mo–Mo pairs at 5.82 Å and in none at 6.66 Å. The real crystal's pattern can be another.", "It is an altermagnet, of d-wave type. No translation or inversion takes one spin's atoms to the other's, but a fourfold screw rotation does. So the two spins' bands are split, with a sign that changes across two surfaces through Γ. Of the orders that were searched, the best that isn't an altermagnet lies within 0.5 meV per Mo of it, which is too close to rank. That compares the best order of each sort on the structure and k-points of the search's rougher runs, and so leaves out what each gains by relaxing. An order that alternates from cell to cell is no altermagnet. For each of the 5 distinct ways to double the cell, the one that is most like this order was also run, with no atom moved from this order's own relaxed structure. The lowest of those, which alternates across the (101) planes, lies 3.6 meV per Mo higher. The energy that is given for the best other order counts the lowest of the doubled cells too.", "The splittings leave out spin–orbit coupling, and are between each band and the same band of the other spin at its k-point. The largest splitting found in the top 1 eV of the filled states is 0.074 eV, between −0.12 and −0.04 eV from the valence top, at a point near k = (0.21, 0.21, 0.5). Bands are paired in order of energy, which understates a splitting where they cross. Here k is in the reciprocal axes of the conventional cell."]}, "run_times": {"this_property": ["r²SCAN+U single point, 6 runs (spin-polarised): from 19 s (18 atoms, 128 k-points) to 40 s (36 atoms, 64 k-points) on 16 vCPUs (AMD EPYC), summing to 3.0 min."]}}